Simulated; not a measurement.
{"material": "monolayer GaSe on RuO₂(110)", "family": "contacts to monolayer semiconductors", "design": {"channel": "GaSe", "contact": "RuO2", "face": null}, "system": "monolayer GaSe on RuO₂(110)", "channel": "GaSe", "contact": "RuO₂", "contact_structure": "rutile", "contact_face": "(110)", "method": "One unstrained sheet on a slab of the contact, relaxed in r²SCAN+rVV10 by our DFT code, with 0.1 eV of Gaussian smearing, from a structure that the learned potential PET-MAD had chosen and relaxed. The free sheet's HSE06 band edges, with spin–orbit shifts from r²SCAN in VASP, are placed by the electrostatic potential at the sheet's innermost atoms. The values are the cells' weighted mean.", "check_against_measurements": {"summary": "Against published spectra of 18 monolayers on clean conductors (such as those of Bruix et al.), hole barriers were 0.20 eV off (root mean square, and 0.64 at worst), and the change from one channel to another 0.13 eV off, while three monolayer transistors' electron barriers (Xing et al. and Liu et al.) were 0.16 to 0.63 eV under the calculated ones. The change from one contact to another is much less sure: in those spectra it was 0.23 eV off, no better than predicting no change (0.20), and in devices, mostly of thicker flakes that were calculated as one sheet, it was 0.34 eV off against 0.42, a gain that rests on one laboratory's series, with only 5 of 14 large calculated changes measured at half their size or more. One more measured contact gave no result, as its relaxation didn't settle. A later comparison, with one spectrum each of MoSSe, WSSe, PtTe₂, phosphorene, arsenene and PbI₂ (such as that of Sakano et al.), was worse: their hole barriers were 0.38 eV off (0.73 for phosphorene), and a change of channel 0.41 eV, against 0.73 for predicting none. Beyond those, only the dichalcogenides of Mo and W, PtSe₂, InSe and GaSe were compared. The other properties, the metallic compounds and most of the other contacts weren't.", "properties": {"electron barrier": {"bar": "missed, with an error of 0.23 eV in a change of contact in spectra, against 0.20 for predicting no change, though it met the bar in devices and, over all the spectra, for a change of channel", "least_change_taken_as_resolved": "0.45 eV"}, "hole barrier": {"bar": "missed, with an error of 0.23 eV in a change of contact in spectra, against 0.20 for predicting no change, though it met the bar in devices and, over all the spectra, for a change of channel", "least_change_taken_as_resolved": "0.45 eV"}}, "failed": {"a barrier's change between two contacts, against spectra": "an error in a change of 0.23 eV, against a bar of 0.40 and 0.20 for predicting no change, though it beat that against devices"}}, "limits": "This is an ideal, clean and static contact to an undoped sheet, unlike a metal that is evaporated straight onto one. The free sheet's edges are moved rigidly, which leaves out the contact's screening of the gap and the mixing of their states. Barriers read from transistors can be far lower. Only pure Fe, Co and Ni have spin, and no charge density wave is looked for, though a contact's free top layer can relax into one. The sheet can shift one thin slab's work function by up to about 0.3 eV.", "definitions": "The electron barrier is the sheet's conduction edge less the Fermi level, and the hole barrier the Fermi level less its valence edge. The spacing is between the two facing planes of atoms. The work of separation parts the two without letting either relax.", "free_sheet": {"structure": "GaSe type", "lattice_A": [3.75, 3.75], "ionisation_energy_eV": 6.312, "electron_affinity_eV": 3.324}, "values": {"electron_barrier_eV": 2.062, "hole_barrier_eV": 0.926, "work_function_of_slab_underside_eV": 5.461, "vacuum_level_change_on_adding_sheet_eV": -0.08, "rigid_work_of_separation_J_per_m2": 0.357, "spacing_between_outer_planes_A": 2.342}, "cells": [{"contact_thickness": "9 planes", "contact_strains": [0.0285, -0.0338], "area_A2": 97.44, "weight": 0.5, "values": {"electron_barrier_eV": 2.063, "hole_barrier_eV": 0.925, "work_function_of_slab_underside_eV": 5.447, "vacuum_level_change_on_adding_sheet_eV": -0.066, "rigid_work_of_separation_J_per_m2": 0.355, "spacing_between_outer_planes_A": 2.342}, "largest_force_eV_per_A": 0.027, "structure_from_learned_potential": {"cell_A": [[-0.0, 6.496, 0.0], [-15.001, 0.0, 0.0], [0.0, 0.0, 29.989]], "symbols": ["Ga", "Ga", "Se", "Se", "Ga", "Ga", "Se", "Se", "Ga", "Ga", "Se", "Se", "Ga", "Ga", "Se", "Se", "Ga", "Ga", "Se", "Se", "Ga", "Ga", "Se", "Se", "Ga", "Ga", "Se", "Se", "Ga", "Ga", "Se", "Se", "O", "O", "O", "O", "O", "O", "O", "O", "O", "O", "O", "O", "O", "O", "O", "Ru", "Ru", "Ru", "Ru", "Ru", "Ru", "Ru", "Ru", "Ru", "Ru", "O", "O", "O", "O", "O", "O", "O", "O", "O", "O", "O", "O", "O", "O", "O", "O", "O", "O", "O", "O", "Ru", "Ru", "Ru", "Ru", "Ru", "Ru", "Ru", "Ru", "Ru", "Ru", "O", "O", "O", "O", "O", "O", "O", "O", "O", "O", "O", "O", "O", "O", "O", "O", "O", "O", "O", "O", "Ru", "Ru", "Ru", "Ru", "Ru", "Ru", "Ru", "Ru", "Ru", "Ru", "O", "O", "O", "O", "O"], "positions_A": [[-13.886, 5.868, 21.772], [-13.888, 5.874, 19.322], [-13.891, 8.017, 22.987], [-13.881, 8.055, 18.212], [-15.755, 9.113, 21.814], [-15.752, 9.122, 19.38], [-15.764, 11.291, 22.954], [-15.761, 11.266, 18.192], [-10.138, 5.868, 21.773], [-10.141, 5.874, 19.323], [-10.132, 8.017, 22.989], [-10.142, 8.054, 18.212], [-12.012, 9.099, 21.828], [-12.012, 9.098, 19.399], [-12.012, 11.286, 22.957], [-12.014, 11.236, 18.218], [-6.388, 5.868, 21.766], [-6.388, 5.875, 19.315], [-6.383, 8.025, 22.963], [-6.394, 8.07, 18.221], [-8.269, 9.113, 21.816], [-8.275, 9.121, 19.383], [-8.259, 11.291, 22.956], [-8.266, 11.266, 18.195], [-2.635, 5.868, 21.765], [-2.639, 5.875, 19.314], [-2.638, 8.025, 22.962], [-2.63, 8.07, 18.218], [-4.511, 9.12, 21.805], [-4.512, 9.138, 19.37], [-4.511, 11.294, 22.952], [-4.514, 11.28, 18.175], [0.04, 0.011, 15.731], [-2.988, -0.063, 15.748], [-6.016, -0.061, 15.747], [-9.045, 0.014, 15.731], [-12.002, 0.094, 15.98], [-13.473, 4.517, 14.667], [-1.489, 4.489, 14.612], [-4.502, 4.497, 14.617], [-7.515, 4.49, 14.611], [-10.532, 4.516, 14.67], [-13.476, 1.991, 14.639], [-1.49, 1.999, 14.624], [-4.501, 1.98, 14.652], [-7.513, 1.999, 14.624], [-10.528, 1.992, 14.641], [-13.413, 0.006, 14.673], [-1.481, -0.003, 14.6], [-4.502, -0.011, 14.629], [-7.525, -0.003, 14.6], [-10.596, 0.006, 14.678], [0.018, 3.25, 14.469], [-3.004, 3.245, 14.466], [-6.001, 3.245, 14.466], [-9.023, 3.25, 14.469], [-12.003, 3.251, 14.464], [0.0, 0.0, 13.302], [-3.0, 0.0, 13.302], [-6.0, 0.0, 13.302], [-9.001, 0.0, 13.302], [-12.001, 0.0, 13.302], [0.0, 3.248, 12.605], [-3.0, 3.248, 12.605], [-6.0, 3.248, 12.605], [-9.001, 3.248, 12.605], [-12.001, 3.248, 12.605], [-13.501, 1.264, 11.347], [-1.5, 1.264, 11.347], [-4.5, 1.264, 11.347], [-7.5, 1.264, 11.347], [-10.501, 1.264, 11.347], [-13.501, 5.232, 11.347], [-1.5, 5.232, 11.347], [-4.5, 5.232, 11.347], [-7.5, 5.232, 11.347], [-10.501, 5.232, 11.347], [-13.501, 3.248, 11.345], [-1.5, 3.248, 11.345], [-4.5, 3.248, 11.345], [-7.5, 3.248, 11.345], [-10.501, 3.248, 11.345], [0.0, 0.0, 11.345], [-3.0, 0.0, 11.345], [-6.0, 0.0, 11.345], [-9.001, 0.0, 11.345], [-12.001, 0.0, 11.345], [0.0, 3.248, 10.048], [-3.0, 3.248, 10.048], [-6.0, 3.248, 10.048], [-9.001, 3.248, 10.048], [-12.001, 3.248, 10.048], [0.0, 0.0, 9.426], [-3.0, 0.0, 9.426], [-6.0, 0.0, 9.426], [-9.001, 0.0, 9.426], [-12.001, 0.0, 9.426], [-13.501, 4.512, 8.057], [-1.5, 4.512, 8.057], [-4.5, 4.512, 8.057], [-7.5, 4.512, 8.057], [-10.501, 4.512, 8.057], [-13.501, 1.984, 8.057], [-1.5, 1.984, 8.057], [-4.5, 1.984, 8.057], [-7.5, 1.984, 8.057], [-10.501, 1.984, 8.057], [-13.501, 0.0, 8.14], [-1.5, 0.0, 8.14], [-4.5, 0.0, 8.14], [-7.5, 0.0, 8.14], [-10.501, 0.0, 8.14], [0.0, 3.248, 8.14], [-3.0, 3.248, 8.14], [-6.0, 3.248, 8.14], [-9.001, 3.248, 8.14], [-12.001, 3.248, 8.14], [0.0, 0.0, 7.0], [-3.0, 0.0, 7.0], [-6.0, 0.0, 7.0], [-9.001, 0.0, 7.0], [-12.001, 0.0, 7.0]]}, "structure_after_dft": {"cell_A": [[-0.0, 6.496, 0.0], [-15.001, 0.0, 0.0], [0.0, 0.0, 29.989]], "symbols": ["Ga", "Ga", "Se", "Se", "Ga", "Ga", "Se", "Se", "Ga", "Ga", "Se", "Se", "Ga", "Ga", "Se", "Se", "Ga", "Ga", "Se", "Se", "Ga", "Ga", "Se", "Se", "Ga", "Ga", "Se", "Se", "Ga", "Ga", "Se", "Se", "O", "O", "O", "O", "O", "O", "O", "O", "O", "O", "O", "O", "O", "O", "O", "Ru", "Ru", "Ru", "Ru", "Ru", "Ru", "Ru", "Ru", "Ru", "Ru", "O", "O", "O", "O", "O", "O", "O", "O", "O", "O", "O", "O", "O", "O", "O", "O", "O", "O", "O", "O", "Ru", "Ru", "Ru", "Ru", "Ru", "Ru", "Ru", "Ru", "Ru", "Ru", "O", "O", "O", "O", "O", "O", "O", "O", "O", "O", "O", "O", "O", "O", "O", "O", "O", "O", "O", "O", "Ru", "Ru", "Ru", "Ru", "Ru", "Ru", "Ru", "Ru", "Ru", "Ru", "O", "O", "O", "O", "O"], "positions_A": [[-13.873, 5.84, 21.682], [-13.872, 5.837, 19.235], [-13.882, 7.988, 22.887], [-13.878, 8.035, 18.147], [-15.754, 9.091, 21.747], [-15.749, 9.094, 19.324], [-15.749, 11.271, 22.866], [-15.75, 11.225, 18.105], [-10.131, 5.844, 21.684], [-10.131, 5.844, 19.236], [-10.128, 7.989, 22.898], [-10.123, 8.041, 18.145], [-12.002, 9.08, 21.752], [-12.0, 9.077, 19.333], [-12.002, 11.266, 22.865], [-12.0, 11.195, 18.113], [-6.385, 5.854, 21.677], [-6.38, 5.864, 19.227], [-6.379, 8.001, 22.886], [-6.383, 8.082, 18.167], [-8.261, 9.101, 21.759], [-8.268, 9.115, 19.34], [-8.253, 11.282, 22.871], [-8.258, 11.232, 18.102], [-2.619, 5.855, 21.693], [-2.618, 5.855, 19.248], [-2.623, 8.0, 22.899], [-2.629, 8.053, 18.142], [-4.497, 9.096, 21.758], [-4.494, 9.115, 19.34], [-4.504, 11.284, 22.858], [-4.492, 11.241, 18.126], [0.035, 0.005, 15.684], [-3.032, -0.042, 15.668], [-6.018, -0.105, 15.944], [-9.006, 0.008, 15.672], [-11.988, 0.082, 15.974], [-13.478, 4.528, 14.624], [-1.501, 4.495, 14.577], [-4.522, 4.502, 14.591], [-7.496, 4.51, 14.578], [-10.511, 4.522, 14.605], [-13.478, 1.986, 14.602], [-1.497, 1.992, 14.59], [-4.527, 1.966, 14.632], [-7.497, 1.977, 14.604], [-10.511, 1.992, 14.587], [-13.393, 0.011, 14.675], [-1.495, -0.005, 14.584], [-4.603, -0.016, 14.67], [-7.451, -0.003, 14.63], [-10.569, 0.009, 14.642], [0.014, 3.252, 14.47], [-3.014, 3.239, 14.469], [-6.006, 3.241, 14.455], [-9.002, 3.252, 14.471], [-11.999, 3.258, 14.456], [0.0, 0.0, 13.296], [-3.0, 0.0, 13.296], [-6.0, 0.0, 13.296], [-9.001, 0.0, 13.296], [-12.001, 0.0, 13.296], [0.0, 3.248, 12.605], [-3.0, 3.248, 12.605], [-6.0, 3.248, 12.605], [-9.001, 3.248, 12.605], [-12.001, 3.248, 12.605], [-13.501, 1.264, 11.361], [-1.5, 1.264, 11.361], [-4.5, 1.264, 11.361], [-7.5, 1.264, 11.361], [-10.501, 1.264, 11.361], [-13.501, 5.232, 11.361], [-1.5, 5.232, 11.361], [-4.5, 5.232, 11.361], [-7.5, 5.232, 11.361], [-10.501, 5.232, 11.361], [-13.501, 3.248, 11.355], [-1.5, 3.248, 11.355], [-4.5, 3.248, 11.355], [-7.5, 3.248, 11.355], [-10.501, 3.248, 11.355], [0.0, 0.0, 11.355], [-3.0, 0.0, 11.355], [-6.0, 0.0, 11.355], [-9.001, 0.0, 11.355], [-12.001, 0.0, 11.355], [0.0, 3.248, 10.068], [-3.0, 3.248, 10.068], [-6.0, 3.248, 10.068], [-9.001, 3.248, 10.068], [-12.001, 3.248, 10.068], [0.0, 0.0, 9.473], [-3.0, 0.0, 9.473], [-6.0, 0.0, 9.473], [-9.001, 0.0, 9.473], [-12.001, 0.0, 9.473], [-13.501, 4.512, 8.091], [-1.5, 4.512, 8.091], [-4.5, 4.512, 8.091], [-7.5, 4.512, 8.091], [-10.501, 4.512, 8.091], [-13.501, 1.984, 8.091], [-1.5, 1.984, 8.091], [-4.5, 1.984, 8.091], [-7.5, 1.984, 8.091], [-10.501, 1.984, 8.091], [-13.501, 0.0, 8.168], [-1.5, 0.0, 8.168], [-4.5, 0.0, 8.168], [-7.5, 0.0, 8.168], [-10.501, 0.0, 8.168], [0.0, 3.248, 8.168], [-3.0, 3.248, 8.168], [-6.0, 3.248, 8.168], [-9.001, 3.248, 8.168], [-12.001, 3.248, 8.168], [0.0, 0.0, 7.042], [-3.0, 0.0, 7.042], [-6.0, 0.0, 7.042], [-9.001, 0.0, 7.042], [-12.001, 0.0, 7.042]]}}, {"contact_thickness": "12 planes", "contact_strains": [0.0285, -0.0338], "area_A2": 97.44, "weight": 0.5, "values": {"electron_barrier_eV": 2.061, "hole_barrier_eV": 0.927, "work_function_of_slab_underside_eV": 5.475, "vacuum_level_change_on_adding_sheet_eV": -0.094, "rigid_work_of_separation_J_per_m2": 0.359, "spacing_between_outer_planes_A": 2.343}, "largest_force_eV_per_A": 0.038, "structure_from_learned_potential": {"cell_A": [[-0.0, 6.496, 0.0], [-15.001, 0.0, 0.0], [0.0, 0.0, 33.198]], "symbols": ["Ga", "Ga", "Se", "Se", "Ga", "Ga", "Se", "Se", "Ga", "Ga", "Se", "Se", "Ga", "Ga", "Se", "Se", "Ga", "Ga", "Se", "Se", "Ga", "Ga", "Se", "Se", "Ga", "Ga", "Se", "Se", "Ga", "Ga", "Se", "Se", "O", "O", "O", "O", "O", "O", "O", "O", "O", "O", "O", "O", "O", "O", "O", "Ru", "Ru", "Ru", "Ru", "Ru", "Ru", "Ru", "Ru", "Ru", "Ru", "O", "O", "O", "O", "O", "O", "O", "O", "O", "O", "O", "O", "O", "O", "O", "O", "O", "O", "O", "O", "Ru", "Ru", "Ru", "Ru", "Ru", "Ru", "Ru", "Ru", "Ru", "Ru", "O", "O", "O", "O", "O", "O", "O", "O", "O", "O", "O", "O", "O", "O", "O", "O", "O", "O", "O", "O", "Ru", "Ru", "Ru", "Ru", "Ru", "Ru", "Ru", "Ru", "Ru", "Ru", "O", "O", "O", "O", "O", "O", "O", "O", "O", "O", "O", "O", "O", "O", "O", "O", "O", "O", "O", "O", "Ru", "Ru", "Ru", "Ru", "Ru", "Ru", "Ru", "Ru", "Ru", "Ru", "O", "O", "O", "O", "O"], "positions_A": [[-13.886, 5.866, 24.982], [-13.889, 5.872, 22.531], [-13.891, 8.016, 26.196], [-13.881, 8.054, 21.421], [-15.755, 9.112, 25.023], [-15.752, 9.121, 22.59], [-15.764, 11.29, 26.164], [-15.762, 11.266, 21.401], [-10.138, 5.867, 24.983], [-10.141, 5.873, 22.532], [-10.132, 8.016, 26.198], [-10.142, 8.053, 21.421], [-12.012, 9.097, 25.037], [-12.012, 9.096, 22.609], [-12.012, 11.285, 26.166], [-12.014, 11.235, 21.428], [-6.388, 5.867, 24.976], [-6.388, 5.874, 22.525], [-6.384, 8.024, 26.172], [-6.394, 8.069, 21.43], [-8.269, 9.112, 25.025], [-8.274, 9.12, 22.592], [-8.26, 11.29, 26.166], [-8.266, 11.265, 21.404], [-2.635, 5.868, 24.974], [-2.639, 5.874, 22.523], [-2.638, 8.024, 26.171], [-2.63, 8.069, 21.428], [-4.512, 9.118, 25.014], [-4.512, 9.137, 22.579], [-4.511, 11.293, 26.161], [-4.514, 11.279, 21.384], [0.041, 0.011, 18.939], [-2.988, -0.063, 18.956], [-6.015, -0.062, 18.955], [-9.045, 0.013, 18.94], [-12.002, 0.092, 19.187], [-13.472, 4.517, 17.876], [-1.489, 4.489, 17.821], [-4.502, 4.497, 17.826], [-7.515, 4.49, 17.82], [-10.532, 4.517, 17.879], [-13.476, 1.991, 17.85], [-1.489, 1.999, 17.834], [-4.501, 1.98, 17.861], [-7.513, 2.0, 17.834], [-10.527, 1.992, 17.851], [-13.413, 0.006, 17.881], [-1.481, -0.003, 17.808], [-4.502, -0.011, 17.836], [-7.524, -0.003, 17.808], [-10.595, 0.006, 17.886], [0.019, 3.25, 17.678], [-3.003, 3.245, 17.675], [-6.0, 3.245, 17.674], [-9.022, 3.25, 17.678], [-12.002, 3.252, 17.673], [0.0, 0.0, 16.508], [-3.0, 0.0, 16.508], [-6.0, 0.0, 16.508], [-9.001, 0.0, 16.508], [-12.001, 0.0, 16.508], [0.0, 3.248, 15.815], [-3.0, 3.248, 15.815], [-6.0, 3.248, 15.815], [-9.001, 3.248, 15.815], [-12.001, 3.248, 15.815], [-13.501, 1.264, 14.552], [-1.5, 1.264, 14.552], [-4.5, 1.264, 14.552], [-7.5, 1.264, 14.552], [-10.501, 1.264, 14.552], [-13.501, 5.232, 14.552], [-1.5, 5.232, 14.552], [-4.5, 5.232, 14.552], [-7.5, 5.232, 14.552], [-10.501, 5.232, 14.552], [-13.501, 3.248, 14.558], [-1.5, 3.248, 14.558], [-4.5, 3.248, 14.558], [-7.5, 3.248, 14.558], [-10.501, 3.248, 14.558], [0.0, 0.0, 14.558], [-3.0, 0.0, 14.558], [-6.0, 0.0, 14.558], [-9.001, 0.0, 14.558], [-12.001, 0.0, 14.558], [0.0, 3.248, 13.291], [-3.0, 3.248, 13.291], [-6.0, 3.248, 13.291], [-9.001, 3.248, 13.291], [-12.001, 3.248, 13.291], [0.0, 0.0, 12.609], [-3.0, 0.0, 12.609], [-6.0, 0.0, 12.609], [-9.001, 0.0, 12.609], [-12.001, 0.0, 12.609], [-13.501, 4.512, 11.349], [-1.5, 4.512, 11.349], [-4.5, 4.512, 11.349], [-7.5, 4.512, 11.349], [-10.501, 4.512, 11.349], [-13.501, 1.984, 11.349], [-1.5, 1.984, 11.349], [-4.5, 1.984, 11.349], [-7.5, 1.984, 11.349], [-10.501, 1.984, 11.349], [-13.501, 0.0, 11.342], [-1.5, 0.0, 11.342], [-4.5, 0.0, 11.342], [-7.5, 0.0, 11.342], [-10.501, 0.0, 11.342], [0.0, 3.248, 11.342], [-3.0, 3.248, 11.342], [-6.0, 3.248, 11.342], [-9.001, 3.248, 11.342], [-12.001, 3.248, 11.342], [0.0, 0.0, 10.052], [-3.0, 0.0, 10.052], [-6.0, 0.0, 10.052], [-9.001, 0.0, 10.052], [-12.001, 0.0, 10.052], [0.0, 3.248, 9.424], [-3.0, 3.248, 9.424], [-6.0, 3.248, 9.424], [-9.001, 3.248, 9.424], [-12.001, 3.248, 9.424], [-13.501, 1.264, 8.06], [-1.5, 1.264, 8.06], [-4.5, 1.264, 8.06], [-7.5, 1.264, 8.06], [-10.501, 1.264, 8.06], [-13.501, 5.232, 8.06], [-1.5, 5.232, 8.06], [-4.5, 5.232, 8.06], [-7.5, 5.232, 8.06], [-10.501, 5.232, 8.06], [-13.501, 3.248, 8.141], [-1.5, 3.248, 8.141], [-4.5, 3.248, 8.141], [-7.5, 3.248, 8.141], [-10.501, 3.248, 8.141], [0.0, 0.0, 8.141], [-3.0, 0.0, 8.141], [-6.0, 0.0, 8.141], [-9.001, 0.0, 8.141], [-12.001, 0.0, 8.141], [0.0, 3.248, 7.0], [-3.0, 3.248, 7.0], [-6.0, 3.248, 7.0], [-9.001, 3.248, 7.0], [-12.001, 3.248, 7.0]]}, "structure_after_dft": {"cell_A": [[-0.0, 6.496, 0.0], [-15.001, 0.0, 0.0], [0.0, 0.0, 33.198]], "symbols": ["Ga", "Ga", "Se", "Se", "Ga", "Ga", "Se", "Se", "Ga", "Ga", "Se", "Se", "Ga", "Ga", "Se", "Se", "Ga", "Ga", "Se", "Se", "Ga", "Ga", "Se", "Se", "Ga", "Ga", "Se", "Se", "Ga", "Ga", "Se", "Se", "O", "O", "O", "O", "O", "O", "O", "O", "O", "O", "O", "O", "O", "O", "O", "Ru", "Ru", "Ru", "Ru", "Ru", "Ru", "Ru", "Ru", "Ru", "Ru", "O", "O", "O", "O", "O", "O", "O", "O", "O", "O", "O", "O", "O", "O", "O", "O", "O", "O", "O", "O", "Ru", "Ru", "Ru", "Ru", "Ru", "Ru", "Ru", "Ru", "Ru", "Ru", "O", "O", "O", "O", "O", "O", "O", "O", "O", "O", "O", "O", "O", "O", "O", "O", "O", "O", "O", "O", "Ru", "Ru", "Ru", "Ru", "Ru", "Ru", "Ru", "Ru", "Ru", "Ru", "O", "O", "O", "O", "O", "O", "O", "O", "O", "O", "O", "O", "O", "O", "O", "O", "O", "O", "O", "O", "Ru", "Ru", "Ru", "Ru", "Ru", "Ru", "Ru", "Ru", "Ru", "Ru", "O", "O", "O", "O", "O"], "positions_A": [[-13.874, 5.851, 24.892], [-13.873, 5.849, 22.446], [-13.882, 8.0, 26.098], [-13.878, 8.047, 21.356], [-15.754, 9.102, 24.956], [-15.749, 9.106, 22.534], [-15.75, 11.282, 26.076], [-15.75, 11.236, 21.316], [-10.131, 5.856, 24.895], [-10.131, 5.856, 22.447], [-10.129, 8.001, 26.109], [-10.125, 8.052, 21.354], [-12.002, 9.091, 24.963], [-12.001, 9.087, 22.544], [-12.003, 11.278, 26.074], [-12.001, 11.207, 21.326], [-6.386, 5.865, 24.887], [-6.381, 5.875, 22.438], [-6.38, 8.013, 26.096], [-6.384, 8.093, 21.378], [-8.262, 9.111, 24.968], [-8.269, 9.126, 22.55], [-8.254, 11.293, 26.081], [-8.258, 11.243, 21.313], [-2.62, 5.866, 24.903], [-2.618, 5.866, 22.458], [-2.624, 8.012, 26.109], [-2.629, 8.064, 21.352], [-4.498, 9.106, 24.968], [-4.495, 9.126, 22.549], [-4.505, 11.296, 26.068], [-4.493, 11.252, 21.336], [0.033, 0.005, 18.899], [-3.03, -0.038, 18.883], [-6.017, -0.1, 19.149], [-9.008, 0.011, 18.883], [-11.99, 0.08, 19.18], [-13.478, 4.523, 17.836], [-1.501, 4.496, 17.788], [-4.521, 4.5, 17.804], [-7.496, 4.509, 17.789], [-10.511, 4.52, 17.818], [-13.478, 1.989, 17.813], [-1.497, 1.992, 17.801], [-4.527, 1.972, 17.846], [-7.497, 1.98, 17.814], [-10.51, 1.992, 17.798], [-13.398, 0.01, 17.884], [-1.496, -0.006, 17.794], [-4.6, -0.014, 17.88], [-7.453, -0.001, 17.837], [-10.57, 0.008, 17.852], [0.012, 3.251, 17.682], [-3.012, 3.24, 17.681], [-6.007, 3.242, 17.667], [-9.003, 3.252, 17.683], [-11.998, 3.256, 17.668], [0.0, 0.0, 16.505], [-3.0, 0.0, 16.505], [-6.0, 0.0, 16.505], [-9.001, 0.0, 16.505], [-12.001, 0.0, 16.505], [0.0, 3.248, 15.823], [-3.0, 3.248, 15.823], [-6.0, 3.248, 15.823], [-9.001, 3.248, 15.823], [-12.001, 3.248, 15.823], [-13.501, 1.264, 14.571], [-1.5, 1.264, 14.571], [-4.5, 1.264, 14.571], [-7.5, 1.264, 14.571], [-10.501, 1.264, 14.571], [-13.501, 5.232, 14.571], [-1.5, 5.232, 14.571], [-4.5, 5.232, 14.571], [-7.5, 5.232, 14.571], [-10.501, 5.232, 14.571], [-13.501, 3.248, 14.57], [-1.5, 3.248, 14.57], [-4.5, 3.248, 14.57], [-7.5, 3.248, 14.57], [-10.501, 3.248, 14.57], [0.0, 0.0, 14.57], [-3.0, 0.0, 14.57], [-6.0, 0.0, 14.57], [-9.001, 0.0, 14.57], [-12.001, 0.0, 14.57], [0.0, 3.248, 13.309], [-3.0, 3.248, 13.309], [-6.0, 3.248, 13.309], [-9.001, 3.248, 13.309], [-12.001, 3.248, 13.309], [0.0, 0.0, 12.637], [-3.0, 0.0, 12.637], [-6.0, 0.0, 12.637], [-9.001, 0.0, 12.637], [-12.001, 0.0, 12.637], [-13.501, 4.512, 11.379], [-1.5, 4.512, 11.379], [-4.5, 4.512, 11.379], [-7.5, 4.512, 11.379], [-10.501, 4.512, 11.379], [-13.501, 1.984, 11.379], [-1.5, 1.984, 11.379], [-4.5, 1.984, 11.379], [-7.5, 1.984, 11.379], [-10.501, 1.984, 11.379], [-13.501, 0.0, 11.371], [-1.5, 0.0, 11.371], [-4.5, 0.0, 11.371], [-7.5, 0.0, 11.371], [-10.501, 0.0, 11.371], [0.0, 3.248, 11.371], [-3.0, 3.248, 11.371], [-6.0, 3.248, 11.371], [-9.001, 3.248, 11.371], [-12.001, 3.248, 11.371], [0.0, 0.0, 10.083], [-3.0, 0.0, 10.083], [-6.0, 0.0, 10.083], [-9.001, 0.0, 10.083], [-12.001, 0.0, 10.083], [0.0, 3.248, 9.483], [-3.0, 3.248, 9.483], [-6.0, 3.248, 9.483], [-9.001, 3.248, 9.483], [-12.001, 3.248, 9.483], [-13.501, 1.264, 8.105], [-1.5, 1.264, 8.105], [-4.5, 1.264, 8.105], [-7.5, 1.264, 8.105], [-10.501, 1.264, 8.105], [-13.501, 5.232, 8.105], [-1.5, 5.232, 8.105], [-4.5, 5.232, 8.105], [-7.5, 5.232, 8.105], [-10.501, 5.232, 8.105], [-13.501, 3.248, 8.188], [-1.5, 3.248, 8.188], [-4.5, 3.248, 8.188], [-7.5, 3.248, 8.188], [-10.501, 3.248, 8.188], [0.0, 0.0, 8.188], [-3.0, 0.0, 8.188], [-6.0, 0.0, 8.188], [-9.001, 0.0, 8.188], [-12.001, 0.0, 8.188], [0.0, 3.248, 7.057], [-3.0, 3.248, 7.057], [-6.0, 3.248, 7.057], [-9.001, 3.248, 7.057], [-12.001, 3.248, 7.057]]}}], "run_times": ["starting structure from the learned potential PET-MAD, 2 runs (122 to 152 atoms): 78 to 95 s each on 16 vCPUs (AMD EPYC).", "r²SCAN+rVV10 relaxation in our DFT code, 2 runs (122 to 152 atoms): 1,315 to 2,233 s each on 60 vCPUs (AMD EPYC).", "r²SCAN+rVV10 single point in our DFT code, 2 runs (122 to 152 atoms): 200 to 305 s each on 60 vCPUs (AMD EPYC).", "r²SCAN+rVV10 single points on the whole and its two parts in our DFT code, 2 runs (122 to 152 atoms): 195 to 234 s each on 60 vCPUs (AMD EPYC)."]}